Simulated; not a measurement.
{"formula": "Bi2SnO5", "space_group": "Pnma", "property": "orbital make-up of the electronic states", "method": {"name": "r²SCAN, with Löwdin's projections of the states", "program": "our DFT code", "known_error": "In our tests on 61 crystals, our DFT code and VASP agreed within 0.05 eV on a centre and 1 point on a share nine times in ten, but another choice of orbitals often changes a share by 10 to 60% of itself, and typically moves a centre by 0.1 eV, or by 0.3 for an early metal's d and 0.7 for a metal's p."}, "notes": ["Our DFT code projects the states on free atoms' orbitals, made orthogonal by Löwdin's method, and our own script averages over energy, so counts and shares are approximate.", "A shell's centre is the mean energy of the middle 80% of its filled states, over all its element's atoms, and its marks are the means around their 10% and 90% points. Its count includes its share of the bonds, so a formally empty shell has one too.", "What a shell has below the lowest energy that is counted, as in the 2s bands of N, O and F, is left out, so its count can be short.", "Energies are from the valence-band top, and states are counted down to −12 eV, or −17 for Bi 6s and Sn 5s. A shell may have gaps between its marks, so its centre is a mean and needn't be a level. Weight in a distant band can pull a mark far out, and the centre too.", "The shares of the highest filled and the lowest empty state are means over any states that are degenerate with them. Those within 0.3 eV can differ, since a flatter band nearby can outweigh that state.", "The rest of the states lies in shells that aren't named, such as most elements' outer s, or in no orbital, as between the atoms.", "These states are calculated without spin–orbit coupling, which would split Bi 6p and Sn 5p.", "The remaining notes are on the crystal's structure and ground state.", "The gap in r²SCAN is typically 20 to 30% too narrow, by our tests.", "With spin–orbit coupling a gap in r²SCAN is usually too narrow, so it needn't be nearer the real one than the gap without."], "caution": "The crystal's structure or ground state is in some doubt; see the notes after the results.", "structure": {"cell": {"a": 8.05, "b": 3.823, "c": 15.898}, "sites": [["Bi", "4c", 0.1333, 0.25, 0.079], ["Bi", "4c", 0.1758, 0.25, 0.7461], ["Sn", "4c", 0.0968, 0.25, 0.4261], ["O", "4c", 0.226, 0.25, 0.3159], ["O", "4c", 0.308, 0.25, 0.4972], ["O", "4c", 0.3749, 0.25, 0.1429], ["O", "4c", 0.3989, 0.25, 0.6717], ["O", "4c", 0.4351, 0.25, 0.9577]], "relaxed_in": "r²SCAN", "starting_structure": "a calculated one from the Alexandria database"}, "values": {"filled_shells": {"Bi 6s": {"electrons_per_atom": 1.8, "centre_eV": -8.58, "lower_mark_eV": -10.1, "upper_mark_eV": -0.8}, "Bi 6p": {"electrons_per_atom": 1.3, "centre_eV": -3.8, "lower_mark_eV": -5.1, "upper_mark_eV": -2.0}, "Sn 5s": {"electrons_per_atom": 0.6, "centre_eV": -7.05, "lower_mark_eV": -8.4, "upper_mark_eV": -4.6}, "Sn 5p": {"electrons_per_atom": 0.9, "centre_eV": -4.51, "lower_mark_eV": -6.1, "upper_mark_eV": -2.6}, "O 2p": {"electrons_per_atom": 5.0, "centre_eV": -2.85, "lower_mark_eV": -5.9, "upper_mark_eV": -1.0}}, "shares_within_0.3_eV_of_the_valence_band_top_percent": {"O 2p": 78, "Bi 6s": 16, "Bi 6p": 4, "Sn 5p": 1, "the rest": 2}, "shares_within_0.3_eV_of_the_conduction_band_bottom_percent": {"Bi 6p": 71, "O 2p": 14, "Sn 5s": 2, "Sn 5p": 1, "Bi 6s": 1, "the rest": 12}, "shares_of_the_highest_filled_state_percent": {"O 2p": 80, "Bi 6s": 15, "Bi 6p": 3, "the rest": 2}, "shares_of_the_lowest_empty_state_percent": {"Bi 6p": 71, "O 2p": 13, "Sn 5s": 2, "the rest": 12}}, "ground_state": {"method": "r²SCAN", "program": "our DFT code", "energy_above_hull_meV_per_atom": 87, "magnetic_order": "none"}, "notes_on_the_results": {"notes": ["The remaining notes are on the crystal's structure and ground state.", "The ground state's band edges weren't searched for again with spin–orbit coupling, so its gap with that may be too wide."]}, "run_times": {"this_property": ["Our DFT code, r²SCAN single point with density of states (32 atoms, 63 k-points, 420-point k-mesh for the density of states): 68 s on 16 vCPUs (AMD EPYC)."]}}